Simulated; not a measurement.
{"formula": "AgMgAlCl6", "space_group": "P-31c", "property": "band gap", "method": {"name": "HSE06, without phonons or spin–orbit coupling, but for the values that name the coupling", "program": "dft"}, "structure": {"cell": {"a": 6.235, "c": 11.877}, "sites": [["Ag", "2b", 0, 0, 0], ["Mg", "2c", "1/3", "2/3", 0.25], ["Al", "2d", "2/3", "1/3", 0.25], ["Cl", "12i", 0.0191, 0.37, 0.6363]], "relaxed_in": "r²SCAN", "starting_structure": "a calculated one from the Alexandria database"}, "values": {"band_gap_eV": 4.66, "gap_type": "indirect, but nearly direct", "valence_top_at": "M", "conduction_bottom_at": "Γ", "least_direct_gap_eV": 4.68, "least_direct_gap_at": "Γ", "band_gap_with_spin_orbit_eV": 4.64}, "ground_state": {"method": "r²SCAN", "program": "dft", "energy_above_hull_meV_per_atom": 29, "band_gap_eV": 3.72, "magnetic_order": "none"}, "notes_on_the_results": {"notes": ["The gap with spin–orbit coupling is HSE06's, less the 0.02 eV that the coupling takes from the gap in r²SCAN on this structure."], "on_the_method": {"known_error": "In our tests on ten ionic halides to which it gave 4 to 6 eV, HSE06 was 1.1 to 2.6 eV narrower than the measured band gap."}}, "run_times": {"this_property": ["HSE06 single point with band energies (18 atoms, 18 k-points, bands at 3 k-points): 29 s on 16 vCPUs (Intel Xeon).", "r²SCAN+SOC single point with band energies (18 atoms, 32 k-points, with a search for the band edges over many further k-points): 27 s on 16 vCPUs (Intel Xeon).", "Together these used 15 vCPU-minutes.", "Of these, the runs added for a study of the band edges with spin–orbit coupling (methods run: r²SCAN+SOC) used 7.2 vCPU-minutes.", "A calculation may also rest on runs that weren't added for it."]}}